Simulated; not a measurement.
{"formula": "BaAl2O(BO3)2", "space_group": "R32", "property": "point defect", "of": {"defect": "Ba vacancy"}, "method": {"name": "DD-RSH-CAM supercell at one k-point, with the atoms held where r²SCAN left them after a search in PBEsol, and corrected for its size", "program": "VASP 6.6.1, with our DFT code for the band gap and the permittivities, and pydefect 0.10.1 for the correction", "known_error": "This sort of defect wasn't checked systematically, but donors' levels deeper than 0.1 eV were 0.4 eV from measured ones on average, and anion vacancies' 0.2 eV."}, "notes": ["Charges from +2 to −2 were calculated, in a supercell of 48 atoms whose images lie 10.0 Å apart. There, at one mean-value k-point, away from Γ, VASP relaxed 14 defect structures with PBEsol, and then, with r²SCAN, the best at each charge that the defect held. A relaxation stops, often at its first step in the second functional, once it is predicted to gain under 4 meV more in the first or 8 meV in the second, and that gain is counted. One that runs out of steps may have up to 50 meV left. The size correction (after Kumagai and Oba) uses a static permittivity of 4.9 to 6.2 by axis.", "In our tests on nine oxides of Zn, Cd or main-group metals, DD-RSH-CAM's gap was always wider than the measured one, by 0.7 eV on average. So this gap may be too wide, and levels may lie nearer one edge or both than is given.", "The remaining notes are on the crystal's structure and ground state.", "The gap in r²SCAN is typically 20 to 30% too narrow, by our tests."], "caution": "Some of these results are doubtful; see the notes after them.", "structure": {"cell": {"a": 5.022, "c": 24.519}, "sites": [["Ba", "3a", 0, 0, 0], ["Al", "6c", 0, 0, 0.4315], ["B", "6c", 0, 0, 0.2632], ["O", "3b", 0, 0, 0.5], ["O", "18f", 0.0269, 0.5748, 0.9328]], "relaxed_in": "r²SCAN", "starting_structure": "a calculated one from the Materials Project"}, "values": {"host_band_gap_eV": 9.25, "stable_charges": [0, -1, -2], "further_charges_may_be_stable": true, "transition_levels": [{"charges": "0/-1", "above_valence_band_eV": null, "below_conduction_band_eV": null}, {"charges": "-1/-2", "above_valence_band_eV": 3.48, "below_conduction_band_eV": 5.77}]}, "ground_state": {"method": "r²SCAN", "program": "our DFT code", "energy_above_hull_meV_per_atom": 18, "magnetic_order": "none"}, "notes_on_the_results": {"notes": ["VASP then ran DD-RSH-CAM on two of the defect's structures and on the perfect cell, with the atoms held. Those are the states that were stable in r²SCAN or might become so, and the hybrid hasn't tested any other charge. The valence-band top is the perfect cell's highest level, moved by r²SCAN's step from its k-point to the true top, and the gap of 9.2 eV is DD-RSH-CAM's by our DFT code. DD-RSH-CAM's share of exact exchange falls from 100% at short range to 42% at long range, which is the inverse of the crystal's electronic permittivity, and is half way between at 0.4 Å.", "As the Fermi level rises through the gap, the defect's charge goes from 0 to −1, then −2. (0/−1) isn't settled: at a charge of 0, a further hole may well be held like the one before it, but this method can't show by how much. (−1/−2) lies 3.48 eV above the valence-band top and 5.77 eV below the conduction-band bottom. It isn't known whether the defect can turn positive.", "Counting from the valence-band top, the study from r²SCAN's energies, in HSE06's gap of 6.4 eV, has (0/−1) not settled; (−1/−2) at 2.44 eV. That puts (−1/−2) 3.95 eV below HSE06's conduction-band bottom. That study's energy at a charge of −1 isn't plain r²SCAN's, whose self-interaction tends to spread a carrier. The trapped hole's energy is taken from its orbital, as calculated in the same structure without that carrier.", "At a charge of −2, its 12 nearest O (at first 2.75 to 3.27 Å away) move about 0.1 Å outwards. At a charge of −1, with one unpaired electron and 81% of the atoms' spin on one O, its 12 nearest O (at first 2.75 to 3.27 Å away) move by up to 0.2 Å outwards.", "At a charge of −1, DD-RSH-CAM leaves a force of 2.0 eV/Å, net of any in the perfect cell, on an atom, so that state might gain up to some tenths of an eV by relaxing. With self-interaction taken out, the study in r²SCAN traps a hole 2.44 eV from the valence-band top, at a charge of −1. Methods can differ by half an eV or more on such a carrier, even on one structure.", "At a charge of +2 and 0 at least one starting structure didn't settle, or rearranged the whole cell, and is left out. At a charge of 0 or above, the vacancy's holes can bond the anions around it in many ways. So further starting structures brought those anions together, or moved one towards the empty site. The most promising new structures, if any, were also relaxed in r²SCAN, and count where it finds them clearly lower. A still lower one isn't ruled out."]}, "run_times": {"this_property": ["Our DFT code, r²SCAN DFPT permittivity and Born charges with their ground state (12 atoms, 64 k-points, further k-points of its own for the field's response): 9 s on 16 vCPUs (AMD EPYC).", "Our DFT code, RPA@r²SCAN dielectric matrix at one q-point with its ground state (12 atoms, 4 k-points, 745 empty bands, 150 eV screening cutoff): 13 s on 16 vCPUs (AMD EPYC).", "Our DFT code, DD-RSH-CAM single point (12 atoms, 32 k-points): 20 s on 16 vCPUs (AMD EPYC).", "Our DFT code, DD-RSH-CAM's screened stand-in single point with band energies (12 atoms, 32 k-points, bands at 1 k-point): 25 s on 16 vCPUs (AMD EPYC).", "Our DFT code, r²SCAN single point (12 atoms, 64 k-points): 7 s on 4 vCPUs (AMD EPYC).", "Our DFT code, HSE06 single point with band energies (12 atoms, 32 k-points, bands at 1 k-point): 22 s on 16 vCPUs (AMD EPYC).", "Our DFT code, r²SCAN single point with band energies (12 atoms, 108 k-points, bands at 4 k-points): 10 s on 4 vCPUs (AMD EPYC).", "Our DFT code, r²SCAN DFPT Γ-point phonons, permittivity and Born charges with their ground state (12 atoms, 64 k-points, further k-points of its own for the field's response): 19 s on 16 vCPUs (AMD EPYC).", "pydefect, finite-size charge corrections, 17 runs: 2 to 4 s each on 4 vCPUs, summing to 43 s.", "Its runs, timed or not, include those on the perfect crystal, and the semilocal search for the defect's structures."]}}